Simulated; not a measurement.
{"formula": "CaAl2Te4", "space_group": "P4/nbm", "property": "point defect", "of": {"defect": "Tm on Ca's site"}, "method": {"name": "HSE06 supercell at one k-point, with the atoms held where r²SCAN+rVV10 left them after a search in PBEsol, and corrected for its size, with the 4f electrons of Tm held in the core, as many as Tm³⁺ has", "program": "VASP 6.6.1, with our DFT code for the band gap and the permittivities, and pydefect 0.10.1 for the correction", "known_error": "This sort of defect wasn't checked systematically, but donors' levels deeper than 0.1 eV were 0.3 eV from measured ones on average, and anion vacancies' 0.5 eV; any level at which the 4f shell of Tm gains or loses an electron is missing, and so is any charge that needs one."}, "notes": ["Charges from +1 to −1 were calculated, in a supercell of 56 atoms whose images lie 13.2 Å apart. There, at one mean-value k-point, away from Γ, VASP relaxed eleven defect structures with PBEsol, and then, with r²SCAN+rVV10, the best at each charge that the defect held. A relaxation stops, often at its first step in the second functional, once it is predicted to gain under 4 meV more in the first or 8 meV in the second, and that gain is counted. One that runs out of steps may have up to 50 meV left. The size correction (after Kumagai and Oba) uses a static permittivity of 12.2 to 12.9 by axis.", "Only the nearest neighbours are listed, so longer bonds may be left out.", "A shallow level's depth isn't the hybrid's own, since the model takes its mass and permittivity from the study in r²SCAN.", "The remaining notes are on the crystal's structure and ground state.", "The gap in r²SCAN+rVV10 is typically 20 to 30% too narrow, by our tests.", "With spin–orbit coupling a gap in r²SCAN+rVV10 is usually too narrow, so it needn't be nearer the real one than the gap without."], "caution": "Some of these results are doubtful; see the notes after them.", "structure": {"origin_choice": 2, "cell": {"a": 8.08, "c": 6.703}, "sites": [["Ca", "2a", 0.25, 0.25, 0], ["Al", "2c", 0.75, 0.25, 0], ["Al", "2d", 0.75, 0.25, 0.5], ["Te", "8m", 0.0725, 0.9275, 0.2474]], "relaxed_in": "r²SCAN+rVV10", "starting_structure": "a calculated one, made by putting other elements into a structure from the Materials Project or the Crystallography Open Database and relaxing it with the learned potential PET-OMat"}, "values": {"host_band_gap_eV": 1.98, "stable_charges": [1, 0], "further_charges_may_be_stable": true, "transition_levels": [{"charges": "+1/0", "above_valence_band_eV": 1.95, "below_conduction_band_eV": 0.03, "kind": "shallow donor"}]}, "ground_state": {"method": "r²SCAN+rVV10", "program": "our DFT code", "energy_above_hull_meV_per_atom": 7, "magnetic_order": "none"}, "notes_on_the_results": {"notes": ["VASP then ran HSE06 on two of the defect's structures and on the perfect cell, with the atoms held. Those are the states that were stable in r²SCAN or might become so, and the hybrid hasn't tested any other charge. The valence-band top is the perfect cell's highest level, moved by r²SCAN's step from its k-point to the true top, and the gap of 2.0 eV is HSE06's by our DFT code. These values leave out spin–orbit coupling, which narrows the ground state's gap by 0.12 eV.", "As the Fermi level rises through the gap, the defect's charge goes from +1 to 0. (+1/0) is shallow: no deeper state of its electron was found, and a hydrogen-like model with a calculated band mass of 0.28 free-electron masses binds it by roughly 0.025 eV. No negative state was found to be stable in the gap.", "Counting from the valence-band top, the study from r²SCAN+rVV10's energies, in the same gap, has (+1/0) shallow, about 0.025 eV from the conduction-band bottom by a hydrogen-like model.", "At a charge of +1, it has 8 Te at 3.30 Å and 4 Al at 4.04 Å, where Ca had 8 Te at 3.41 Å and 4 Al at 4.04 Å.", "The 4f electrons of Tm are held in the core, so any band edge, level or trapping that they would bring is left out. At a charge of −1 the extra electrons spread widely from each of the search's usual starting structures that settled in PBEsol, whose conduction band lies too low. So four distorted starting structures were relaxed again at a k-point where that band lies 0.14 eV higher. None gave a settled structure with those electrons localised in the gap. A DX centre isn't ruled out."]}, "run_times": {"this_property": ["Our DFT code, r²SCAN single point, 2 runs (14 atoms): 10 s (24 k-points) and 15 s (96 k-points) on 4 vCPUs (AMD EPYC).", "Our DFT code, r²SCAN single point with band energies (14 atoms, 24 k-points, bands at 53 k-points): 12 s on 16 vCPUs (AMD EPYC).", "Our DFT code, r²SCAN single point with band energies (14 atoms, 24 k-points, bands at 28 k-points): 20 s on 4 vCPUs (AMD EPYC).", "Our DFT code, HSE06 single point with band energies (14 atoms, 36 k-points, bands at 1 k-point): 53 s on 16 vCPUs (AMD EPYC).", "Our DFT code, r²SCAN single point with band energies (14 atoms, 54 k-points, bands at 4 k-points): 14 s on 4 vCPUs (Intel Xeon).", "Our DFT code, r²SCAN DFPT Γ-point phonons, permittivity and Born charges with their ground state (14 atoms, 36 k-points, further k-points of its own for the field's response): 1.8 min on 16 vCPUs (Intel Xeon).", "pydefect, finite-size charge corrections, 14 runs: 2 to 4 s each on 4 vCPUs, summing to 40 s.", "Its runs, timed or not, include those on the perfect crystal, and the semilocal search for the defect's structures."]}}